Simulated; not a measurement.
{"formula": "RbNaSO4", "space_group": "P2_1/m", "property": "effective masses", "method": {"name": "r²SCAN without spin–orbit coupling or phonons, as the bare bands' conductivity masses, averaged over each edge's carriers at 300 K", "program": "The DFT code and BoltzTraP2 26.3.1", "known_error": "We have no test on bands as narrow as its holes', whose masses depend strongly on the functional, and whose real carriers often hop as small polarons, while in our tests the electrons' masses of 12 semiconductors were 8% off HSE06's."}, "notes": ["A carrier's mass is the harmonic mean over directions.", "The distance to the next band is the least at one k-point, among the states within 0.1 eV of the edge.", "Values are capped at 50 mₑ. A heavier mass is only rough, and the interpolation's noise can make it far too light.", "Coordinates of k are in the reciprocal axes of the conventional cell.", "The remaining notes are on the crystal's structure and ground state.", "The gap in r²SCAN is typically 20 to 30% too narrow, by our tests."], "values": {"electron_mass_mₑ": 0.51, "electron_masses_by_direction_mₑ": {"at 7° from [101]": 0.5, "across that direction": 0.51}, "electron_density_of_states_mass_mₑ": 0.5, "effective_density_of_conduction_states_at_300_K_per_cm3": 8.9e+18, "conduction_bottom_at": "Γ", "distance_to_the_next_conduction_band_eV": 2.21, "hole_mass_mₑ": 4.9, "hole_masses_by_direction_mₑ": {"along a": 2.9, "along b": 4.0, "normal to the ab plane": "over 50"}, "hole_density_of_states_mass_mₑ": 6.2, "effective_density_of_valence_states_at_300_K_per_cm3": 3.9e+20, "valence_top_at": "zone-boundary point k = (0.5, 0, −0.5)", "distance_to_the_next_valence_band_eV": 0.02}, "structure": {"cell": {"a": 4.996, "b": 5.53, "c": 7.712, "beta": 100.57}, "sites": [["Rb", "2e", 0.1912, 0.25, 0.1229], ["Na", "2e", 0.7864, 0.25, 0.4644], ["S", "2e", 0.3769, 0.25, 0.7063], ["O", "2e", 0.2816, 0.25, 0.51], ["O", "2e", 0.6782, 0.25, 0.7451], ["O", "4f", 0.2726, 0.029, 0.7797]], "relaxed_in": "r²SCAN", "starting_structure": "a calculated one from the Alexandria database"}, "ground_state": {"method": "r²SCAN", "program": "dft", "energy_above_hull_meV_per_atom": 13, "magnetic_order": "none"}, "notes_on_the_results": {"notes": ["Holes, whose edge lies at the zone-boundary point k = (0.5, 0, −0.5): 2.90 mₑ along a, 4.02 along b and 73 normal to the ab plane, with a harmonic mean of 4.93. Their density-of-states mass, with all bands and valleys, is 6.25 mₑ. At the edge's own wavevector, the next band lies 0.05 eV lower. Among the states within 0.1 eV of the edge, that vertical distance falls to about 0.02 eV."]}, "run_times": {"this_property": ["r²SCAN single point with band energies, 5 runs (14 atoms, 40 k-points): from 9 s (bands at 278 k-points) to 13 s (bands at 320 k-points) on 16 vCPUs (Intel Xeon), summing to 53 s.", "BoltzTraP2, band interpolation and Boltzmann transport (14 atoms, 7 bands, 476 irreducible k-points): 8 s on 4 vCPUs (AMD EPYC).", "Together these used 15 vCPU-minutes."]}}